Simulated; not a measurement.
{"formula": "Ti4Au2Zn5", "space_group": "P2/m", "property": "relaxed structure and formation energy", "method": {"name": "r²SCAN", "program": "our DFT code", "known_error": "On alloys and other crystals with few anions or none in our tests, it missed measured formation enthalpies by 0.05 eV per atom and volumes by 1.5% on average. Its competing phases and elements may have used any of our builds. Put on one zero, their energies agreed within 0.13 meV per atom in nine of ten, but about one magnetic run in fifty ended in another state."}, "notes": ["A learned potential took the relaxation's first steps, and DFT finished it. No distortion of lower symmetry was looked for, except any that an order of spins or orbitals brings, so the crystal may be unstable against one.", "The values with spin–orbit coupling rest on a further run, with no atom moved and the spins started along c. All the others leave it out. In our tests on six compounds, our DFT code and VASP differed by 0.01 eV per atom on average in the coupling's effect on the formation energy.", "The hull is built from a list of measured and predicted phases of these elements, in the same method. Most of those were relaxed by a learned potential and then loosely by DFT, which in a few left the potential's cell as it was.", "In our tests the cohesive energies of 22 transition metals missed by 0.4 eV per atom on average, and a compound carries its elements' errors in proportion.", "The states at the Fermi level are averaged over about 0.1 eV.", "A label such as Ti1 counts that element's sites, in the structure's order.", "The formation energy is relative to ω-Ti (lower in r²SCAN than its usual form), fcc Au and hcp Zn.", "Our list of phases has no other structure of this formula, so none was compared.", "r²SCAN can give a metal moments that are too large, or that the real one lacks, and can choose the wrong order."], "values": {"formation_energy_eV_per_atom": -0.255, "energy_above_hull_meV_per_atom": 99, "cohesive_energy_eV_per_atom": 3.25, "band_gap_eV": 0.0, "states_at_fermi_level_per_eV_per_atom": 0.58, "unenhanced_sommerfeld_coefficient_mJ_per_K2_per_mol_of_atoms": 1.37, "density_g_per_cm3": 8.59, "volume_Å3_per_atom": 16.03, "magnetic_order": "ferrimagnetic", "kind_of_order_is_decided_in_this_method": true, "net_moment_μB_per_formula_unit": 0.04, "formation_energy_with_spin_orbit_eV_per_atom": -0.271, "band_gap_with_spin_orbit_eV": 0.0, "states_at_fermi_level_with_spin_orbit_per_eV_per_atom": 0.57, "dimensions_of_bonding": 3, "is_polar": false, "nearest_neighbours_Å": {"Zn–Zn": 2.54, "Au–Zn": 2.6, "Ti–Au": 2.77, "Ti–Zn": 2.82}, "neighbours": {"Ti1": "6 Zn (2 at 2.83, 2 at 2.91 and 2 at 3.01 Å), 3 Ti (1 at 2.83 and 2 at 2.84 Å) and 4 Au (2 at 2.86 and 2 at 2.88 Å)", "Ti2": "2 Au at 2.77 Å, 3 Ti (1 at 2.78 and 2 at 2.84 Å) and 8 Zn at 2.82 to 3.05 Å", "Au": "2 Zn at 2.60 and 2.61 Å, 3 Au (1 at 2.74 and 2 at 2.84 Å) and 6 Ti (2 at 2.77, 2 at 2.86 and 2 at 2.88 Å)", "Zn1": "6 Zn (2 at 2.55, 2 at 2.62 and 2 at 2.84 Å) and 4 Ti at 2.88 Å", "Zn2": "4 Zn (1 at 2.54, 1 at 2.62 and 2 at 2.84 Å), 1 Au at 2.60 Å and 6 Ti (2 at 2.83, 2 at 2.91 and 2 at 3.05 Å)", "Zn3": "4 Zn (1 at 2.54, 1 at 2.55 and 2 at 2.84 Å), 1 Au at 2.61 Å and 6 Ti (2 at 2.82, 2 at 2.84 and 2 at 3.01 Å)"}, "lowest_mixture_of_other_formulas": [{"formula": "TiZn2", "space_group": "P6_3/mmc", "share_of_atoms": 0.545, "formation_energy_eV_per_atom": -0.29, "structure_is_from": "the Materials Project"}, {"formula": "TiAuZn", "space_group": "P6_3/mmc", "share_of_atoms": 0.273, "formation_energy_eV_per_atom": -0.401, "structure_is_by_analogy": true}, {"formula": "TiAu", "space_group": "Pmma", "share_of_atoms": 0.182, "formation_energy_eV_per_atom": -0.478, "structure_is_from": "the Materials Project"}], "energy_above_that_mixture_meV_per_atom": 99}, "structure": {"cell": {"a": 6.776, "b": 2.842, "c": 9.174, "beta": 93.96}, "sites": [["Ti", "2m", 0.2033, 0, 0.548], ["Ti", "2m", 0.3536, 0, 0.0986], ["Au", "2n", 0.4415, 0.5, 0.3542], ["Zn", "1b", 0, 0.5, 0], ["Zn", "2n", 0.0623, 0.5, 0.2848], ["Zn", "2n", 0.2879, 0.5, 0.8347]], "relaxed_in": "r²SCAN", "before_relaxation": {"source": "a calculated one from the Alexandria database", "space_group": "P2/m", "cell": {"a": 6.96, "b": 2.733, "c": 9.368, "beta": 94.09}, "sites": [["Ti", "2m", 0.2064, 0, 0.5508], ["Ti", "2m", 0.3514, 0, 0.1011], ["Au", "2n", 0.4411, 0.5, 0.3549], ["Zn", "1b", 0, 0.5, 0], ["Zn", "2n", 0.0612, 0.5, 0.2867], ["Zn", "2n", 0.2892, 0.5, 0.8362]]}}, "notes_on_the_results": {"notes": ["Its opposed Ti moments are equal, as in an antiferromagnet, and it counts as ferrimagnetic only because no symmetry relates their sites."]}, "run_times": {"relaxation_and_ground_state": ["The learned potential PET-MAD, first guess at the structure, which DFT may not use (11 atoms): 14 s on 4 vCPUs (Intel Xeon).", "Our DFT code, r²SCAN single point, 2 runs (11 atoms): 12 s (180 k-points, light settings) and 15 s (48 k-points, spin-polarised) on 4 vCPUs (AMD EPYC).", "Our DFT code, r²SCAN single point, 37 runs (spin-polarised): from 7 s (11 atoms, 192 k-points, light settings) to 94 s (22 atoms, 96 k-points, light settings) on 16 vCPUs, summing to 14 min.", "Our DFT code, r²SCAN relaxation, 4 runs (spin-polarised): from 24 s (11 atoms, 216 k-points, 6 steps) to 74 s (22 atoms, 270 k-points, 4 steps) on 16 vCPUs, summing to 3.5 min.", "Our DFT code, r²SCAN single point, 7 runs (22 atoms, spin-polarised, light settings): from 44 s to 6.0 min (both of those: 96 k-points) on 16 vCPUs, summing to 13 min.", "Our DFT code, r²SCAN relaxation (22 atoms, 120 k-points, spin-polarised, 7 steps): 16 min on 16 vCPUs (AMD EPYC).", "Our DFT code, r²SCAN single point with band energies (11 atoms, 540 k-points, bands at 326 k-points, spin-polarised): 49 s on 16 vCPUs (Intel Xeon).", "Our DFT code, r²SCAN single point with density of states (11 atoms, 120 k-points, 960-point k-mesh for the density of states, spin-polarised): 23 s on 16 vCPUs (AMD EPYC).", "Our DFT code, r²SCAN+SOC single point with density of states (11 atoms, 120 k-points, 960-point k-mesh for the density of states): 79 s on 16 vCPUs (Intel Xeon).", "Together these used 13 vCPU-hours."]}}